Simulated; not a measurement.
{"material": "TaPd₃ on GaN(000-1)", "family": "contacts to nitride semiconductors", "design": {"semiconductor": "GaN", "face": "(000-1)", "contact": "TaPd3"}, "name": "TaPd₃ on GaN(000-1)", "semiconductor": "GaN", "semiconductor_face": "(000-1)", "contact": "TaPd3", "contact_structure": "relaxed from COD 1523443", "contact_space_group": "I4/mmm", "spin": "none, so any magnetic order is left out", "terminating_element": null, "segregated_element": null, "method": "Periodic cells of alternating semiconductor and contact, each with two interfaces and its own orientation of the contact, which takes the strain. The learned potential PET-MAD chose each cell's endings and arrangement. Our DFT code then relaxed all but the semiconductor's middle in r²SCAN (PAW, 480 eV). A barrier joins r²SCAN's Fermi level to the bulk's HSE06 band edges through the electrostatic potential in that middle, with spin–orbit coupling in the valence edge. It is the named face's, and the interface energy is the mean of that face's and the opposite one's. The interface energy is against the bulk semiconductor and the strained contact, whose strain energy is the learned potential's, at the chemical potentials given, and against the pure element for any added atoms. A relaxation has settled once its forces are under 0.12 eV/Å and the next step promises under 0.03 eV, or once they are under 0.35 eV/Å and two steps have gained under 0.03 eV.", "check_against_measurements": {"summary": "This method failed its comparison with measurements on such contacts. Against published electron barriers of 13 contacts on GaN and AlN, it was 1.16 eV off (root mean square), though studies of n-type and p-type layers differ by more than that among themselves. Within one study, the difference between two contacts was 1.00 eV off, which is worse than the 0.42 eV of predicting none. AlGaN₂, BN, most compounds and interface energies are unchecked. That comparison came before the search was made to favour stoichiometric faces, and a rerun of most of its cases was still worse than predicting none. The calculated gaps of GaN and AlN are 3.15 and 5.61 eV, against a measured 3.43 (Liu et al., MRS Proceedings) and 6.02 (Physical Review B 82, 075208, 2010). So these values are this method's, and aren't known to be a real contact's.", "properties": {}}, "notes": ["on this polar face the barrier is rough, as the potential's slope in the semiconductor's middle is followed in a straight line to the face", "every interface is clean and at 0 K; the search lets the outer 3 to 4 Å of each crystal mix, which for a reactive metal can take up most or all of the contact, as that may be only 11 Å thick", "the search is short and can miss the lowest arrangement, and the barriers have no image lowering or band bending", "the k-mesh is shifted to leave out the zone's centre, so states at a band's very edge aren't sampled; a negative barrier means that the Fermi level lies in the band, and its size is rough", "VASP supplied the band edges' small steps from the k-mesh to the true extrema, and the spin–orbit shift", "the search could add or remove outer atoms, so the element that meets the contact needn't be the one that usually ends this face"], "caution": "Some of these results are doubtful; see the notes after them.", "electron_barrier_eV": 1.05, "hole_barrier_eV": 2.11, "hse06_band_gap_eV": 3.15, "interface_energy_J_per_m2": 0.97, "values_are": "means over the cells", "cells_without_a_result": 0, "barrier_standard_error_eV": 0.2, "barrier_standard_error_is": "from these cells' scatter", "chemical_potentials_against_the_elements_eV": {"Ga": -0.65, "N": -0.65, "Ta": -0.98, "Pd": -0.33}, "cells": [{"contact_face": "(112)", "contact_strains_percent": [0.3, -1.6], "area_angstrom2": 52.8, "formula": "Ga53N48Pd38Ta11", "electron_barrier_eV": 0.85, "hole_barrier_eV": 2.31, "interface_energy_J_per_m2": 1.05, "rough_electron_barrier_at_the_opposite_face_eV": 1.08, "k_mesh": [6, 4, 1], "largest_force_eV_per_angstrom": 0.053, "relaxation_settled": true, "thickest_mixed_layer_angstrom": 2.3, "contact_atoms": 49, "contact_atoms_over_3.6_angstrom_from_the_semiconductors": 29, "structure_from_the_learned_potential": {"lattice_angstrom": [[4.783, 2.761, 0.0], [-4.783, 8.284, 0.0], [-2.935, 2.923, 36.677]], "species": ["Pd", "Pd", "Pd", "Pd", "Ta", "Pd", "Pd", "Ta", "Ta", "Pd", "Pd", "Pd", "Pd", "Pd", "Pd", "Pd", "Ga", "Ta", "Ga", "Ga", "Ga", "Ga", "N", "N", "N", "N", "N", "N", "Ga", "Ga", "Ga", "Ga", "Ga", "Ga", "N", "N", "N", "N", "N", "N", "Ga", "Ga", "Ga", "Ga", "Ga", "Ga", "N", "N", "N", "N", "N", "N", "Ga", "Ga", "Ga", "Ga", "Ga", "Ga", "N", "N", "N", "N", "N", "N", "Ga", "Ga", "Ga", "Ga", "Ga", "Ga", "N", "N", "N", "N", "N", "N", "Ga", "Ga", "Ga", "Ga", "Ga", "Ga", "N", "N", "N", "N", "N", "N", "Ga", "Ga", "Ga", "Ga", "Ga", "Ga", "N", "N", "N", "N", "N", "N", "Ga", "Ga", "Ga", "Ga", "Ga", "Ga", "N", "N", "N", "N", "N", "N", "Ga", "Ga", "Ga", "Ga", "Ga", "Pd", "Pd", "Pd", "Pd", "Pd", "Pd", "Pd", "Ta", "Ga", "Pd", "Pd", "Pd", "Ta", "Pd", "Pd", "Ta", "Pd", "Pd", "Pd", "Ta", "Ta", "Pd", "Pd", "Pd", "Pd", "Pd", "Pd", "Ta", "Ta", "Pd", "Pd", "Pd", "Pd"], "cartesian_positions_angstrom": [[-2.352, 7.161, -15.483], [0.064, 3.044, -15.445], [2.457, 1.611, -15.491], [0.057, 0.221, -15.484], [2.453, 4.367, -15.41], [-2.34, 4.402, -15.479], [0.075, 5.8, -15.458], [0.065, 8.549, -15.393], [-1.543, 5.829, -13.362], [-1.585, 8.527, -13.203], [-1.556, 3.11, -13.181], [-3.893, 7.142, -13.126], [3.178, 3.033, -13.125], [0.792, 1.618, -13.067], [0.837, 7.187, -13.056], [0.804, 4.442, -13.065], [-4.765, 8.269, -10.892], [1.574, 2.758, -10.835], [0.043, 5.545, -10.82], [1.557, 8.301, -10.779], [3.14, 5.544, -10.775], [-1.527, 8.261, -10.765], [-1.584, 6.418, -10.113], [3.16, 3.667, -10.064], [1.606, 0.947, -10.047], [0.002, 9.24, -10.05], [1.589, 6.459, -10.031], [0.02, 3.644, -10.02], [-1.594, 6.428, -8.123], [0.002, 9.213, -8.106], [1.589, 6.449, -8.09], [3.191, 3.679, -8.067], [-3.186, 9.196, -8.061], [-0.001, 3.676, -8.041], [-1.59, 8.272, -7.486], [3.183, 5.518, -7.466], [-0.004, 5.52, -7.471], [-3.189, 5.528, -7.474], [1.6, 2.755, -7.452], [4.781, 2.764, -7.466], [1.596, 8.287, -5.511], [-1.589, 8.278, -5.512], [3.184, 5.523, -5.497], [-0.002, 5.527, -5.503], [0.001, -0.003, -5.498], [1.596, 2.759, -5.488], [-0.001, 9.202, -4.881], [-3.185, 9.199, -4.88], [1.592, 6.445, -4.88], [-1.595, 6.442, -4.878], [3.19, 3.682, -4.876], [-0.001, 3.682, -4.88], [0.0, 9.204, -2.917], [-3.188, 9.204, -2.917], [1.594, 6.443, -2.917], [-1.594, 6.443, -2.917], [3.188, 3.682, -2.917], [0.0, 3.682, -2.917], [1.594, 8.284, -2.277], [-1.594, 8.284, -2.277], [3.188, 5.522, -2.277], [0.0, 5.522, -2.277], [0.0, 0.0, -2.277], [1.594, 2.761, -2.277], [1.594, 8.284, -0.32], [-1.594, 8.284, -0.32], [3.188, 5.522, -0.32], [0.0, 5.522, -0.32], [0.0, 0.0, -0.32], [1.594, 2.761, -0.32], [0.0, 9.204, 0.32], [-3.188, 9.204, 0.32], [1.594, 6.443, 0.32], [-1.594, 6.443, 0.32], [3.188, 3.682, 0.32], [0.0, 3.682, 0.32], [0.0, 9.204, 2.277], [-3.188, 9.204, 2.277], [1.594, 6.443, 2.277], [-1.594, 6.443, 2.277], [3.188, 3.682, 2.277], [0.0, 3.682, 2.277], [1.594, 8.284, 2.917], [-1.594, 8.284, 2.917], [3.188, 5.522, 2.917], [0.0, 5.522, 2.917], [0.0, 0.0, 2.917], [1.594, 2.761, 2.917], [1.594, 8.291, 4.858], [-1.584, 8.291, 4.867], [3.185, 5.524, 4.86], [-0.001, 5.522, 4.861], [0.004, -0.001, 4.859], [1.59, 2.764, 4.859], [0.013, 9.213, 5.528], [-3.192, 9.213, 5.489], [1.593, 6.447, 5.523], [-1.592, 6.438, 5.492], [3.188, 3.682, 5.517], [-0.008, 3.68, 5.526], [-3.154, 9.197, 7.426], [3.2, 3.667, 7.451], [-1.59, 6.477, 7.43], [1.585, 6.466, 7.459], [-0.02, 3.674, 7.464], [0.001, 9.206, 7.491], [-1.584, 8.292, 8.019], [1.586, 2.755, 8.089], [-0.012, 5.524, 8.088], [0.019, 0.027, 8.119], [-3.162, 5.531, 8.139], [3.164, 5.507, 8.142], [1.577, 2.866, 10.003], [0.045, 5.49, 10.006], [2.797, 5.299, 10.032], [-4.45, 8.349, 10.035], [-2.97, 5.779, 10.065], [-1.878, 8.103, 10.149], [3.507, 3.06, 11.914], [1.193, 7.101, 11.965], [1.211, 1.554, 12.022], [-1.254, 5.89, 12.076], [-3.703, 7.093, 12.112], [-1.056, 3.133, 12.138], [1.23, 4.447, 12.169], [-1.214, 8.679, 12.412], [1.981, 3.052, 14.329], [1.993, 5.854, 14.382], [-0.417, 4.482, 14.407], [-0.423, 1.696, 14.341], [-0.395, 7.198, 14.379], [-2.849, 8.597, 14.431], [-2.842, 5.83, 14.369], [-0.439, 10.024, 14.45], [-2.041, 4.493, 16.673], [0.344, 0.353, 16.679], [2.731, 1.721, 16.697], [0.356, 5.892, 16.663], [2.737, 4.485, 16.642], [0.349, 8.634, 16.677], [0.359, 3.107, 16.644], [-2.041, 7.248, 16.661], [1.119, 4.53, 18.953], [-1.267, 8.662, 18.941], [-3.646, 7.272, 18.971], [-1.275, 3.16, 18.912], [1.119, 1.773, 18.946], [-1.264, 5.912, 18.938], [3.506, 3.15, 18.937], [1.127, 7.291, 18.954]]}, "structure_relaxed_in_r2scan": {"lattice_angstrom": [[4.783, 2.761, 0.0], [-4.783, 8.284, 0.0], [-2.974, 2.937, 36.628]], "species": ["Pd", "Pd", "Pd", "Pd", "Ta", "Pd", "Pd", "Ta", "Ta", "Pd", "Pd", "Pd", "Pd", "Pd", "Pd", "Pd", "Ga", "Ta", "Ga", "Ga", "Ga", "Ga", "N", "N", "N", "N", "N", "N", "Ga", "Ga", "Ga", "Ga", "Ga", "Ga", "N", "N", "N", "N", "N", "N", "Ga", "Ga", "Ga", "Ga", "Ga", "Ga", "N", "N", "N", "N", "N", "N", "Ga", "Ga", "Ga", "Ga", "Ga", "Ga", "N", "N", "N", "N", "N", "N", "Ga", "Ga", "Ga", "Ga", "Ga", "Ga", "N", "N", "N", "N", "N", "N", "Ga", "Ga", "Ga", "Ga", "Ga", "Ga", "N", "N", "N", "N", "N", "N", "Ga", "Ga", "Ga", "Ga", "Ga", "Ga", "N", "N", "N", "N", "N", "N", "Ga", "Ga", "Ga", "Ga", "Ga", "Ga", "N", "N", "N", "N", "N", "N", "Ga", "Ga", "Ga", "Ga", "Ga", "Pd", "Pd", "Pd", "Pd", "Pd", "Pd", "Pd", "Ta", "Ga", "Pd", "Pd", "Pd", "Ta", "Pd", "Pd", "Ta", "Pd", "Pd", "Pd", "Ta", "Ta", "Pd", "Pd", "Pd", "Pd", "Pd", "Pd", "Ta", "Ta", "Pd", "Pd", "Pd", "Pd"], "cartesian_positions_angstrom": [[-2.341, 7.177, -15.482], [0.066, 3.064, -15.47], [2.454, 1.614, -15.489], [0.073, 0.234, -15.476], [2.488, 4.339, -15.371], [-2.351, 4.411, -15.47], [0.079, 5.808, -15.438], [0.064, 8.553, -15.335], [-1.552, 5.844, -13.358], [-1.584, 8.536, -13.216], [-1.525, 3.122, -13.211], [-3.889, 7.166, -13.145], [3.18, 3.056, -13.139], [0.82, 1.62, -13.046], [0.85, 7.201, -13.07], [0.805, 4.459, -13.075], [-4.741, 8.264, -10.948], [1.536, 2.743, -10.85], [0.039, 5.56, -10.856], [1.558, 8.306, -10.818], [3.116, 5.55, -10.824], [-1.536, 8.264, -10.794], [-1.587, 6.423, -10.097], [3.153, 3.651, -10.092], [1.599, 0.957, -10.016], [0.004, 9.241, -10.051], [1.584, 6.459, -10.029], [0.007, 3.643, -10.012], [-1.595, 6.427, -8.139], [0.005, 9.213, -8.126], [1.584, 6.45, -8.109], [3.19, 3.676, -8.106], [-3.186, 9.201, -8.066], [-0.003, 3.678, -8.057], [-1.59, 8.273, -7.474], [3.181, 5.513, -7.463], [-0.007, 5.519, -7.457], [-3.189, 5.527, -7.46], [1.6, 2.762, -7.438], [4.777, 2.766, -7.46], [1.595, 8.286, -5.516], [-1.59, 8.277, -5.519], [3.183, 5.519, -5.508], [-0.004, 5.525, -5.509], [-0.003, -0.002, -5.507], [1.596, 2.76, -5.494], [-0.001, 9.203, -4.87], [-3.186, 9.199, -4.869], [1.593, 6.444, -4.869], [-1.595, 6.443, -4.866], [3.19, 3.682, -4.863], [-0.003, 3.681, -4.868], [0.0, 9.204, -2.917], [-3.188, 9.204, -2.917], [1.594, 6.443, -2.917], [-1.594, 6.443, -2.917], [3.188, 3.682, -2.917], [0.0, 3.682, -2.917], [1.594, 8.284, -2.277], [-1.594, 8.284, -2.277], [3.188, 5.522, -2.277], [0.0, 5.522, -2.277], [0.0, 0.0, -2.277], [1.594, 2.761, -2.277], [1.594, 8.284, -0.32], [-1.594, 8.284, -0.32], [3.188, 5.522, -0.32], [0.0, 5.522, -0.32], [0.0, 0.0, -0.32], [1.594, 2.761, -0.32], [0.0, 9.204, 0.32], [-3.188, 9.204, 0.32], [1.594, 6.443, 0.32], [-1.594, 6.443, 0.32], [3.188, 3.682, 0.32], [0.0, 3.682, 0.32], [0.0, 9.204, 2.277], [-3.188, 9.204, 2.277], [1.594, 6.443, 2.277], [-1.594, 6.443, 2.277], [3.188, 3.682, 2.277], [0.0, 3.682, 2.277], [1.594, 8.284, 2.917], [-1.594, 8.284, 2.917], [3.188, 5.522, 2.917], [0.0, 5.522, 2.917], [0.0, 0.0, 2.917], [1.594, 2.761, 2.917], [1.594, 8.291, 4.864], [-1.584, 8.292, 4.876], [3.189, 5.522, 4.871], [-0.0, 5.518, 4.871], [0.006, 0.0, 4.868], [1.591, 2.765, 4.873], [0.015, 9.216, 5.518], [-3.19, 9.214, 5.488], [1.597, 6.446, 5.508], [-1.59, 6.439, 5.478], [3.192, 3.684, 5.522], [-0.007, 3.678, 5.533], [-3.149, 9.198, 7.442], [3.208, 3.672, 7.47], [-1.588, 6.481, 7.428], [1.592, 6.467, 7.452], [-0.014, 3.679, 7.492], [0.002, 9.209, 7.497], [-1.58, 8.291, 8.005], [1.594, 2.756, 8.092], [-0.006, 5.535, 8.067], [0.029, 0.027, 8.127], [-3.159, 5.531, 8.112], [3.162, 5.513, 8.152], [1.622, 2.848, 10.019], [0.015, 5.614, 9.998], [2.712, 5.301, 10.035], [-4.404, 8.342, 10.057], [-2.997, 5.791, 10.049], [-1.754, 8.006, 10.162], [3.507, 3.044, 11.91], [1.199, 7.056, 11.895], [1.228, 1.53, 12.002], [-1.257, 5.825, 12.067], [-3.723, 7.043, 12.102], [-1.054, 3.074, 12.117], [1.21, 4.435, 12.177], [-1.237, 8.642, 12.438], [1.96, 3.045, 14.303], [1.972, 5.845, 14.349], [-0.415, 4.472, 14.373], [-0.441, 1.678, 14.354], [-0.403, 7.189, 14.37], [-2.87, 8.586, 14.405], [-2.83, 5.828, 14.351], [-0.458, 10.018, 14.422], [-2.052, 4.488, 16.64], [0.331, 0.348, 16.672], [2.721, 1.715, 16.653], [0.334, 5.889, 16.656], [2.722, 4.48, 16.603], [0.339, 8.629, 16.652], [0.346, 3.098, 16.61], [-2.057, 7.243, 16.645], [1.095, 4.54, 18.892], [-1.279, 8.66, 18.918], [-3.678, 7.298, 18.946], [-1.294, 3.164, 18.888], [1.106, 1.775, 18.918], [-1.287, 5.92, 18.906], [3.479, 3.154, 18.909], [1.107, 7.3, 18.916]]}}, {"contact_face": "(001)", "contact_strains_percent": [0.3, -3.5], "area_angstrom2": 44.0, "formula": "Ga44N44Pd36Ta12", "electron_barrier_eV": 1.25, "hole_barrier_eV": 1.91, "interface_energy_J_per_m2": 0.89, "rough_electron_barrier_at_the_opposite_face_eV": 0.91, "k_mesh": [6, 4, 1], "largest_force_eV_per_angstrom": 0.092, "relaxation_settled": true, "thickest_mixed_layer_angstrom": 0.2, "contact_atoms": 48, "contact_atoms_over_3.6_angstrom_from_the_semiconductors": 32, "structure_from_the_learned_potential": {"lattice_angstrom": [[4.783, 2.761, 0.0], [-6.377, 5.523, 0.0], [-1.769, 1.492, 39.781]], "species": ["Pd", "Pd", "Pd", "Pd", "Pd", "Pd", "Ta", "Ta", "Ta", "Pd", "Pd", "N", "N", "N", "N", "Ga", "Ga", "Ga", "Ga", "Ga", "N", "N", "N", "N", "N", "Ga", "Ga", "Ga", "Ga", "Ga", "N", "N", "N", "N", "N", "Ga", "Ga", "Ga", "Ga", "Ga", "N", "N", "N", "N", "N", "Ga", "Ga", "Ga", "Ga", "Ga", "N", "N", "N", "N", "N", "Ga", "Ga", "Ga", "Ga", "Ga", "N", "N", "N", "N", "N", "Ga", "Ga", "Ga", "Ga", "Ga", "N", "N", "N", "N", "N", "Ga", "Ga", "Ga", "Ga", "Ga", "N", "N", "N", "N", "N", "Ga", "Ga", "Ga", "Ga", "Ga", "N", "N", "N", "N", "N", "Pd", "Ga", "Ga", "Ga", "Ga", "Pd", "Pd", "Pd", "Pd", "Pd", "Pd", "Pd", "Pd", "Pd", "Ta", "Ta", "Ta", "Pd", "Pd", "Pd", "Pd", "Pd", "Pd", "Pd", "Pd", "Pd", "Ta", "Ta", "Ta", "Pd", "Pd", "Pd", "Pd", "Pd", "Pd", "Pd", "Pd", "Pd", "Ta", "Ta", "Ta"], "cartesian_positions_angstrom": [[0.728, 3.145, -15.768], [-1.659, 1.75, -15.767], [-3.009, 4.03, -15.687], [-4.351, 6.36, -15.686], [-0.609, 5.424, -15.631], [-1.941, 7.737, -15.631], [-4.799, 4.582, -13.567], [1.524, 4.624, -13.526], [-0.007, 1.75, -13.521], [-2.015, 4.688, -13.196], [-3.327, 6.96, -13.193], [-1.606, 2.46, -12.622], [1.328, 2.892, -12.615], [0.113, 5.644, -12.598], [-6.203, 5.541, -12.594], [-3.164, 5.532, -10.858], [-1.601, 2.755, -10.646], [1.59, 2.751, -10.642], [-0.001, 5.528, -10.622], [-1.585, 8.271, -10.618], [-3.182, 3.701, -10.063], [-4.758, 6.431, -10.06], [-1.6, 6.433, -10.052], [-0.012, 3.68, -10.045], [3.186, 3.666, -10.046], [-3.186, 3.695, -8.095], [-4.766, 6.432, -8.093], [-1.605, 6.432, -8.088], [-0.003, 3.679, -8.074], [3.188, 3.675, -8.074], [-6.372, 5.517, -7.472], [0.002, 5.524, -7.472], [1.592, 2.752, -7.466], [-1.6, 2.758, -7.466], [-3.187, 5.519, -7.45], [-3.187, 5.522, -5.495], [-1.596, 2.761, -5.502], [0.002, 5.524, -5.506], [0.003, -0.002, -5.506], [1.594, 2.758, -5.502], [-4.783, 6.441, -4.873], [-3.189, 3.68, -4.873], [-1.592, 6.442, -4.874], [3.189, 3.679, -4.878], [-0.001, 3.681, -4.878], [-4.783, 6.443, -2.917], [-3.188, 3.682, -2.917], [-1.594, 6.443, -2.917], [3.188, 3.682, -2.917], [0.0, 3.682, -2.917], [-3.188, 5.522, -2.277], [-1.594, 2.761, -2.277], [0.0, 5.522, -2.277], [0.0, 0.0, -2.277], [1.594, 2.761, -2.277], [-3.188, 5.522, -0.32], [-1.594, 2.761, -0.32], [0.0, 5.522, -0.32], [0.0, 0.0, -0.32], [1.594, 2.761, -0.32], [-4.783, 6.443, 0.32], [-3.188, 3.682, 0.32], [-1.594, 6.443, 0.32], [3.188, 3.682, 0.32], [0.0, 3.682, 0.32], [-4.783, 6.443, 2.277], [-3.188, 3.682, 2.277], [-1.594, 6.443, 2.277], [3.188, 3.682, 2.277], [0.0, 3.682, 2.277], [-3.188, 5.522, 2.917], [-1.594, 2.761, 2.917], [0.0, 5.522, 2.917], [0.0, 0.0, 2.917], [1.594, 2.761, 2.917], [-3.185, 5.518, 4.869], [-1.581, 2.765, 4.872], [0.006, 5.514, 4.867], [-0.01, 0.007, 4.85], [1.586, 2.777, 4.867], [-4.798, 6.453, 5.463], [-3.182, 3.661, 5.497], [-1.579, 6.457, 5.481], [3.182, 3.687, 5.533], [0.002, 3.682, 5.579], [-4.789, 6.436, 7.39], [-1.605, 6.458, 7.419], [-3.181, 3.68, 7.447], [3.171, 3.692, 7.481], [0.013, 3.678, 7.561], [-3.194, 5.53, 7.877], [-0.004, 0.026, 8.098], [-0.012, 5.556, 8.127], [1.622, 2.712, 8.16], [-1.602, 2.759, 8.183], [-3.087, 5.298, 9.954], [-0.042, 0.167, 10.041], [-0.178, 5.947, 10.034], [1.98, 2.164, 10.038], [-1.684, 2.918, 10.144], [0.25, 2.326, 11.812], [2.673, 3.73, 11.827], [-1.05, 4.626, 11.957], [-2.376, 6.952, 11.989], [-3.441, 3.243, 11.985], [-4.798, 5.552, 12.024], [2.119, 1.897, 13.897], [-1.567, 2.766, 13.906], [-0.527, 6.457, 13.946], [0.806, 4.16, 13.948], [-0.265, 0.489, 13.98], [-2.908, 5.084, 14.008], [-2.386, 6.931, 15.983], [-3.44, 3.242, 15.98], [0.276, 2.326, 15.988], [-4.774, 5.551, 15.98], [-1.051, 4.621, 15.985], [2.663, 3.706, 15.988], [-0.259, 0.482, 18.017], [-2.915, 5.085, 18.019], [0.805, 4.168, 18.024], [-1.584, 2.781, 18.03], [2.129, 1.863, 18.031], [-0.524, 6.47, 18.025], [2.667, 3.697, 20.056], [-4.778, 5.548, 20.06], [-1.05, 4.627, 20.058], [0.276, 2.316, 20.06], [-2.388, 6.928, 20.056], [-3.441, 3.246, 20.059], [-1.57, 2.76, 22.092], [2.126, 1.859, 22.144], [-0.534, 6.488, 22.091], [-2.914, 5.087, 22.056], [0.809, 4.163, 22.051], [-0.275, 0.469, 22.151]]}, "structure_relaxed_in_r2scan": {"lattice_angstrom": [[4.783, 2.761, 0.0], [-6.377, 5.523, 0.0], [-1.77, 1.481, 39.766]], "species": ["Pd", "Pd", "Pd", "Pd", "Pd", "Pd", "Ta", "Ta", "Ta", "Pd", "Pd", "N", "N", "N", "N", "Ga", "Ga", "Ga", "Ga", "Ga", "N", "N", "N", "N", "N", "Ga", "Ga", "Ga", "Ga", "Ga", "N", "N", "N", "N", "N", "Ga", "Ga", "Ga", "Ga", "Ga", "N", "N", "N", "N", "N", "Ga", "Ga", "Ga", "Ga", "Ga", "N", "N", "N", "N", "N", "Ga", "Ga", "Ga", "Ga", "Ga", "N", "N", "N", "N", "N", "Ga", "Ga", "Ga", "Ga", "Ga", "N", "N", "N", "N", "N", "Ga", "Ga", "Ga", "Ga", "Ga", "N", "N", "N", "N", "N", "Ga", "Ga", "Ga", "Ga", "Ga", "N", "N", "N", "N", "N", "Pd", "Ga", "Ga", "Ga", "Ga", "Pd", "Pd", "Pd", "Pd", "Pd", "Pd", "Pd", "Pd", "Pd", "Ta", "Ta", "Ta", "Pd", "Pd", "Pd", "Pd", "Pd", "Pd", "Pd", "Pd", "Pd", "Ta", "Ta", "Ta", "Pd", "Pd", "Pd", "Pd", "Pd", "Pd", "Pd", "Pd", "Pd", "Ta", "Ta", "Ta"], "cartesian_positions_angstrom": [[0.734, 3.136, -15.732], [-1.657, 1.756, -15.73], [-3.006, 4.022, -15.691], [-4.352, 6.362, -15.69], [-0.604, 5.414, -15.64], [-1.941, 7.74, -15.641], [-4.819, 4.573, -13.581], [1.539, 4.631, -13.517], [0.003, 1.764, -13.508], [-2.023, 4.695, -13.245], [-3.334, 6.986, -13.245], [-1.593, 2.468, -12.59], [1.335, 2.91, -12.58], [0.077, 5.651, -12.6], [-6.214, 5.517, -12.591], [-3.165, 5.534, -10.896], [-1.601, 2.756, -10.645], [1.587, 2.758, -10.639], [-0.002, 5.532, -10.642], [-1.584, 8.275, -10.636], [-3.184, 3.705, -10.066], [-4.756, 6.434, -10.064], [-1.606, 6.434, -10.065], [-0.014, 3.688, -10.036], [3.189, 3.667, -10.036], [-3.187, 3.698, -8.108], [-4.766, 6.435, -8.106], [-1.606, 6.434, -8.104], [-0.004, 3.684, -8.078], [3.189, 3.677, -8.078], [-6.369, 5.518, -7.47], [0.001, 5.53, -7.469], [1.592, 2.755, -7.462], [-1.6, 2.761, -7.462], [-3.186, 5.522, -7.451], [-3.187, 5.522, -5.5], [-1.597, 2.761, -5.504], [0.001, 5.526, -5.509], [0.003, -0.002, -5.509], [1.593, 2.758, -5.504], [-4.783, 6.442, -4.871], [-3.189, 3.681, -4.871], [-1.593, 6.443, -4.872], [3.19, 3.68, -4.875], [-0.001, 3.683, -4.875], [-4.783, 6.443, -2.917], [-3.188, 3.682, -2.917], [-1.594, 6.443, -2.917], [3.188, 3.682, -2.917], [0.0, 3.682, -2.917], [-3.188, 5.522, -2.277], [-1.594, 2.761, -2.277], [0.0, 5.522, -2.277], [0.0, 0.0, -2.277], [1.594, 2.761, -2.277], [-3.188, 5.522, -0.32], [-1.594, 2.761, -0.32], [0.0, 5.522, -0.32], [0.0, 0.0, -0.32], [1.594, 2.761, -0.32], [-4.783, 6.443, 0.32], [-3.188, 3.682, 0.32], [-1.594, 6.443, 0.32], [3.188, 3.682, 0.32], [0.0, 3.682, 0.32], [-4.783, 6.443, 2.277], [-3.188, 3.682, 2.277], [-1.594, 6.443, 2.277], [3.188, 3.682, 2.277], [0.0, 3.682, 2.277], [-3.188, 5.522, 2.917], [-1.594, 2.761, 2.917], [0.0, 5.522, 2.917], [0.0, 0.0, 2.917], [1.594, 2.761, 2.917], [-3.19, 5.522, 4.876], [-1.586, 2.767, 4.877], [-0.0, 5.518, 4.873], [-0.016, 0.01, 4.852], [1.58, 2.782, 4.873], [-4.805, 6.458, 5.451], [-3.186, 3.666, 5.494], [-1.585, 6.462, 5.48], [3.179, 3.692, 5.531], [-0.006, 3.688, 5.576], [-4.8, 6.441, 7.381], [-1.618, 6.469, 7.429], [-3.192, 3.694, 7.451], [3.168, 3.702, 7.486], [0.002, 3.688, 7.565], [-3.207, 5.541, 7.867], [-0.013, 0.036, 8.107], [-0.023, 5.563, 8.125], [1.615, 2.725, 8.134], [-1.613, 2.772, 8.193], [-3.23, 5.35, 9.966], [-0.006, 0.16, 10.061], [-0.137, 5.94, 10.035], [1.982, 2.17, 9.998], [-1.69, 2.931, 10.148], [0.271, 2.297, 11.788], [2.689, 3.703, 11.805], [-1.034, 4.608, 11.919], [-2.359, 6.934, 11.988], [-3.419, 3.226, 11.973], [-4.79, 5.532, 12.093], [2.146, 1.89, 13.88], [-1.54, 2.744, 13.872], [-0.521, 6.422, 13.93], [0.823, 4.146, 13.948], [-0.251, 0.46, 14.022], [-2.889, 5.062, 14.002], [-2.375, 6.909, 15.982], [-3.424, 3.223, 15.977], [0.29, 2.306, 15.984], [-4.761, 5.53, 15.976], [-1.035, 4.599, 15.989], [2.677, 3.689, 15.989], [-0.244, 0.465, 18.026], [-2.902, 5.068, 18.03], [0.818, 4.153, 18.032], [-1.569, 2.768, 18.026], [2.142, 1.848, 18.042], [-0.511, 6.452, 18.024], [2.679, 3.686, 20.056], [-4.768, 5.534, 20.058], [-1.038, 4.614, 20.058], [0.287, 2.305, 20.064], [-2.378, 6.914, 20.063], [-3.429, 3.234, 20.064], [-1.567, 2.758, 22.091], [2.14, 1.851, 22.141], [-0.523, 6.465, 22.09], [-2.899, 5.08, 22.076], [0.828, 4.158, 22.07], [-0.267, 0.458, 22.154]]}}], "notes_on_the_results": {"known_limit": "This design's search didn't favour stoichiometric faces.", "notes": ["the chemical potentials given are in the middle of the range that the two crystals allow; the search could add or remove atoms at those, as if from a reservoir, and the interface energy includes what that gained; had the two crystals been their only source, with pure elements left over, the same cells would give about 1.3 J/m², or less if those elements reacted in turn", "in 1 of its 2 cells the two crystals have mixed, so the interface isn't abrupt: the barrier there is that of the mixed layer found, and not of the contact's own crystal and face, and the interface energy includes the heat of that reaction, as far as this thin cell and short search let it go"]}, "run_times": ["structure search with the learned potential PET-MAD, 2 runs (136 to 150 atoms): 708 to 769 s each on 16 vCPUs (AMD EPYC).", "r²SCAN relaxation in our DFT code, 2 runs (136 to 150 atoms): 267 to 302 s each on 16 vCPUs (AMD EPYC, Intel Xeon).", "r²SCAN single point in our DFT code (150 atoms): 917 s on 16 vCPUs (AMD EPYC).", "r²SCAN single point in our DFT code (136 atoms): 313 s on 16 vCPUs (AMD EPYC)."]}